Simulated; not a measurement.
{"formula": "Sr4Ta2O9", "space_group": "P-3c1", "property": "Bader charges", "method": {"name": "r²SCAN, with Bader's analysis of the density", "program": "our DFT code", "known_error": "In our tests on over 100 crystals, our DFT code's and VASP's mean charges of an element differed by 0.01 e in the median, and by about 0.3 e at most, in perchlorates, where our DFT code's match a calculation with all the electrons."}, "notes": ["A Bader charge is not an oxidation state: in a salt it's usually smaller, and in an alloy it also counts how the atoms share the space.", "Our own script averages the atoms' charges, and gives any maximum of the density on a bond between two like atoms of a non-metal or metalloid to those atoms.", "The values leave out spin–orbit coupling.", "The remaining notes are on the crystal's structure and ground state.", "In a wide-gap oxide of Ti, V, Nb, Ta, Mo or W, the gap in r²SCAN is typically 0 to 15% below the measured edge of absorption, by our tests."], "structure": {"cell": {"a": 5.905, "c": 15.168}, "sites": [["Sr", "4d", "1/3", "2/3", 0.0286], ["Sr", "4d", "1/3", "2/3", 0.3008], ["Ta", "4c", 0, 0, 0.1487], ["O", "6f", 0.2478, 0, 0.25], ["O", "12g", 0.0437, 0.3103, 0.9079]], "relaxed_in": "r²SCAN", "starting_structure": "a calculated one from the Materials Project"}, "values": {"mean_charges_e": {"Sr": 1.61, "Ta": 2.96, "O": -1.37}, "mean_basin_volumes_Å3": {"Sr": 17.2, "Ta": 9.5, "O": 15.7}}, "ground_state": {"method": "r²SCAN", "program": "our DFT code", "energy_above_hull_meV_per_atom": 42, "magnetic_order": "none"}, "notes_on_the_results": {"notes": ["The remaining notes are on the crystal's structure and ground state.", "The crystal lies 42 meV per atom above another structure of this formula, one from Alexandria in space group P2_1/c."]}, "run_times": {"this_property": ["Our DFT code, r²SCAN single point with Bader charges (30 atoms, 144 k-points): 16 s on 16 vCPUs (AMD EPYC)."]}}